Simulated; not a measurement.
{"formula": "ThZnPN", "space_group": "R-3m", "property": "refractive index and optical absorption", "method": {"name": "r²SCAN by independent particles, moved to HSE06's gap, without excitons, local fields, phonons or spin–orbit coupling", "program": "dft", "known_error": "In our tests on 54 crystals with direct gaps over 1.2 eV, it missed the refractive index measured below the gap by 3% on average, while Abbe numbers were about a quarter too high, and absorption near the edge was often only half the measured."}, "notes": ["The onsets share the error of HSE06's gap. In our tests on 150 semiconductors to which it gave 1 to 4 eV, HSE06 missed the measured gap by 0.3 eV on average, and was up to about 1 eV too narrow in ionic ones.", "The remaining notes are on the crystal's structure and ground state.", "The gap in r²SCAN is typically 20 to 30% too narrow, by our tests."], "caution": "Some of these results are doubtful; see the notes after them.", "values": {"refractive_index_at_long_wavelengths": 3.07, "electronic_permittivity": 9.41, "refractive_index_at_589_nm": 3.47, "refractive_index_at_589_nm_by_polarisation": {"across c": 3.41, "along c": 3.61}, "birefringence_at_long_wavelengths": 0.061, "birefringence_at_589_nm": 0.199, "abbe_number": null, "onset_of_direct_absorption_at_1_per_μm_eV": 2.11, "onset_above_band_gap_eV": 0.3, "onset_of_direct_absorption_at_10_per_μm_eV": 2.95, "direct_absorption_at_589_nm_per_μm": 0.94, "efficiency_of_an_ideal_solar_cell_0.5_μm_thick_by_direct_absorption_percent": 17.5}, "structure": {"cell": {"a": 4.008, "c": 31.432}, "sites": [["Th", "6c", 0, 0, 0.1199], ["Zn", "6c", 0, 0, 0.3039], ["P", "6c", 0, 0, 0.3846], ["N", "6c", 0, 0, 0.1954]], "relaxed_in": "r²SCAN", "starting_structure": "a calculated one from the Alexandria database"}, "ground_state": {"method": "r²SCAN", "program": "dft", "energy_above_hull_meV_per_atom": 0, "magnetic_order": "none"}, "notes_on_the_results": {"notes": ["Every transition is moved up by 0.45 eV, which makes the least direct gap 1.88 eV, as in HSE06. The band gap in HSE06 is 1.81 eV, and without phonons nothing is absorbed between the two.", "The transition across r²SCAN's least direct gap, at Γ, is weak: its Kane energy 2|p|²/m is 0.01 eV, as a mean over polarisations (0.02 across c and 0.00 along c). That is summed over the 2 transitions within about 0.03 eV of the lowest. The first transition at that point whose mean Kane energy is 1 eV or more lies 0.23 eV higher.", "Some polarisation reaches 1 per μm at 2.09 eV, and at 2.21 eV all of them do, a spread of 0.12 eV. By axis, it is first reached at 2.21 eV across c and 2.09 eV along c.", "Up to 9 eV, the mean ε₂, smoothed by 0.1 eV, has a peak of 19 at 5.0 eV.", "Light of 589 nm lies above the direct gap, so the index there is the real part of a complex one, which we haven't tested and which can change fast with the wavelength. The mean index rises by 0.2929 from 656 to 486 nm, for an Abbe number of 8.5, which doesn't count, since the crystal absorbs at or near those wavelengths.", "Sunlight (AM1.5G) offers 19.5 mA/cm² above the band gap of 1.81 eV, of which a film 500 nm thick on a mirror, with no reflection at its front, absorbs 12.7 by direct transitions. With only the radiative loss of a perfect absorber with that gap, a film's efficiency would be 17.5%.", "Spin–orbit coupling, which is left out, narrows the band gap by 0.05 eV, but hardly changes the least direct one."]}, "run_times": {"this_property": ["HSE06 single point with band energies (8 atoms, 98 k-points, bands at 3 k-points): 12 s on 16 vCPUs (AMD EPYC).", "r²SCAN single point with independent-particle optics (8 atoms, 121 k-points, 88 bands, k·p interpolation between the k-points): 19 s on 4 vCPUs (AMD EPYC).", "r²SCAN single point with independent-particle optics (8 atoms, 121 k-points, 1 k-point for the optics, 36 empty bands): 10 s on 4 vCPUs (Intel Xeon).", "Together these used 5.1 vCPU-minutes."]}}